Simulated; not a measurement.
{"formula": "Sc6Mg5Ag", "space_group": "Cmmm", "property": "electric field gradients and quadrupole couplings", "method": {"name": "r²SCAN", "program": "dft", "known_error": "In our tests on 74 crystals, 83 quadrupole couplings of various elements lay typically 10% from the measured ones, and within 25% four times in five, though small ones can be far off."}, "notes": ["The gradients are for atoms at rest. Vzz is the tensor's principal value of largest size. A coupling is the size of eQVzz/h, for the isotope's tabulated quadrupole moment Q (Stone, IAEA, INDC(NDS)-0833, 2021). A site's number counts its element's sites in the structure's order."], "caution": "Some of these results are doubtful; see the notes after them.", "values": {"sites": {"Sc1": {"Vzz_1e21_V_per_m2": 0.75, "asymmetry": 0.86, "Vzz_axis": "along c (towards a neighbouring Sc)", "isotope": "45Sc", "quadrupole_coupling_size_MHz": 3.99, "highest_NQR_line_MHz": 0.787}, "Sc2": {"Vzz_1e21_V_per_m2": -0.5, "asymmetry": 0.14, "Vzz_axis": "at 15° to its shortest bond (to Ag)", "isotope": "45Sc", "quadrupole_coupling_size_MHz": 2.67, "highest_NQR_line_MHz": 0.572}, "Mg1": {"Vzz_1e21_V_per_m2": 0.74, "asymmetry": 0.12, "isotope": "25Mg", "quadrupole_coupling_size_MHz": 3.55, "highest_NQR_line_MHz": 1.06}, "Mg2": {"Vzz_1e21_V_per_m2": -0.09, "asymmetry": 0.37, "isotope": "25Mg", "quadrupole_coupling_size_MHz": 0.433, "highest_NQR_line_MHz": 0.127}, "Mg3": {"Vzz_1e21_V_per_m2": -0.13, "asymmetry": 0.79, "isotope": "25Mg", "quadrupole_coupling_size_MHz": 0.639, "highest_NQR_line_MHz": 0.175}, "Ag": {"Vzz_1e21_V_per_m2": -1.61, "asymmetry": 0.84}}}, "structure": {"cell": {"a": 5.054, "b": 15.156, "c": 7.081}, "sites": [["Sc", "4k", 0, 0, 0.2595], ["Sc", "8n", 0, 0.3383, 0.2555], ["Mg", "2b", 0.5, 0, 0], ["Mg", "4i", 0, 0.1686, 0], ["Mg", "4j", 0, 0.1725, 0.5], ["Ag", "2c", 0.5, 0, 0.5]], "relaxed_in": "r²SCAN", "starting_structure": "a calculated one from the Alexandria database"}, "ground_state": {"method": "r²SCAN", "program": "dft", "energy_above_hull_meV_per_atom": 15, "magnetic_order": "none"}, "notes_on_the_results": {"notes": ["At Mg1, Mg2, Mg3 and Ag, a coarser mesh of k-points may change the gradient by up to a quarter, or by 0.04 × 10²¹ V/m² where it is small.", "Where the asymmetry is near 1, Vzz's sign and axis say little."]}, "run_times": {"this_property": ["r²SCAN single point with electric field gradients (12 atoms, 648 k-points): 17 s on 16 vCPUs (AMD EPYC).", "r²SCAN single point with electric field gradients (12 atoms, 320 k-points): 29 s on 4 vCPUs (AMD EPYC).", "Together these used 6.5 vCPU-minutes."]}}